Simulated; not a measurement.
{"series": "the step X–H → bare X + H on a nearby anion (X is the site's own atom), at the dangling bonds in a stack of Al₂O₃ on cation-terminated In₀.₅Ga₀.₅As(001)", "what_changes": "the site", "about": "These values are gathered from the members' own records, and the series may have further members that aren't given here. A pair of members is compared in the methods that have both. The methods disagree on it if two put it in opposite orders, each by more than any stated margin, and it's otherwise too close to tell if one is within that margin. Signs are counted likewise. A percentage is null where the mean size is within the margin. Agreement between methods doesn't show that they're right.", "quantities": [{"quantity": "the barrier from the start, in eV", "methods_and_checks": ["Plane-wave PAW DFT, with waves that fade out about a cutoff of 510 eV and end at 561, the one k-point (¼, ¼, ¼) and 0.01 eV of Gaussian smearing. A learned potential proposed each route, and r²SCAN and HSE06 each relaxed its ends and its elastic band, unless a member's note says otherwise. The other hybrids are single points on HSE06's path, and the other functionals on r²SCAN's. Each member has its own lowest route, so the partner atoms can differ, as well as what the series changes. A route has a start and an end. Each is this route's own local minimum, with the reactants or the products side by side, and their lowest form can lie well under it. Against 10 measured activation energies of H₂'s reaction with dangling bonds and of the H's loss, with zero-point terms, HSE06 was 0.35 eV off on average (16% of their size). That missed our marks, but beat predicting no change between like cases. The others' mean misses were: HISS 0.36 eV (17%), r²SCAN 0.39 eV (18%). At the Si and Ge of a channel, its barriers counted from H₂ in the gas were on average 0.33 eV too low (21%), and its energies to free an H atom 0.48 eV too high (18%). Some of the measured barriers count from H₂ dissolved in the oxide, which could move that first error by 0.1 eV (6%) either way. Those are all in Si, SiGe, SiC or SiO₂, and no other material's, passivant's or step's energy was checked. On Al₂O₃ on cation-terminated In₀.₅Ga₀.₅As(001): The disorder of so small a cell leaves a built-in field of about 0.5 V/nm in the film, in HSE06, which shifts its levels with depth."], "members": [{"member": "a dangling bond on Ga, backed by two As and one O, at H114, 0.5 Å into the In₀.₅Ga₀.₅As from interface 1, the upper cation-terminated (001) face of In₀.₅Ga₀.₅As under Al₂O₃", "HSE06": 1.24, "HISS": 1.39, "r²SCAN": 1.22, "RPBE": 1.14}, {"member": "a dangling bond on Ga, backed by two As and one O, at H122, 0.5 Å into the In₀.₅Ga₀.₅As from interface 2, the lower cation-terminated (001) face of In₀.₅Ga₀.₅As under Al₂O₃", "note": "In r²SCAN another route's end, with the products placed otherwise, lies 0.95 eV under this one's, so the barrier from there is that much higher.", "HSE06": 1.19, "HISS": 1.44, "r²SCAN": 1.13, "RPBE": 0.88}], "agreement": {"margin": 0.05, "all methods": {"on_each_member's_sign": {"agree": 2, "disagree": 0}, "on_each_pair's_order": {"agree": 0, "disagree": 0, "too_close_to_tell": 1}}, "HISS against HSE06": {"on_each_member's_sign": {"agree": 2, "disagree": 0}, "on_each_pair's_order": {"agree": 0, "disagree": 0, "too_close_to_tell": 1}, "mean_difference": 0.2, "mean_absolute_difference_as_percent_of_the_mean_size": 16.5, "mean_absolute_difference_in_changes_between_members_as_percent_of_their_mean_size": 200.0}, "r²SCAN against HSE06": {"on_each_member's_sign": {"agree": 2, "disagree": 0}, "on_each_pair's_order": {"agree": 0, "disagree": 0, "too_close_to_tell": 1}, "mean_difference": -0.04, "mean_absolute_difference_as_percent_of_the_mean_size": 3.3, "mean_absolute_difference_in_changes_between_members_as_percent_of_their_mean_size": 80.0}, "RPBE against HSE06": {"on_each_member's_sign": {"agree": 2, "disagree": 0}, "on_each_pair's_order": {"agree": 0, "disagree": 0, "too_close_to_tell": 1}, "mean_difference": -0.205, "mean_absolute_difference_as_percent_of_the_mean_size": 16.9, "mean_absolute_difference_in_changes_between_members_as_percent_of_their_mean_size": 420.0}}}, {"quantity": "the reverse barrier, in eV", "methods_and_checks": ["Plane-wave PAW DFT, with waves that fade out about a cutoff of 510 eV and end at 561, the one k-point (¼, ¼, ¼) and 0.01 eV of Gaussian smearing. A learned potential proposed each route, and r²SCAN and HSE06 each relaxed its ends and its elastic band, unless a member's note says otherwise. The other hybrids are single points on HSE06's path, and the other functionals on r²SCAN's. Each member has its own lowest route, so the partner atoms can differ, as well as what the series changes. A route has a start and an end. Each is this route's own local minimum, with the reactants or the products side by side, and their lowest form can lie well under it. Against 10 measured activation energies of H₂'s reaction with dangling bonds and of the H's loss, with zero-point terms, HSE06 was 0.35 eV off on average (16% of their size). That missed our marks, but beat predicting no change between like cases. The others' mean misses were: HISS 0.36 eV (17%), r²SCAN 0.39 eV (18%). At the Si and Ge of a channel, its barriers counted from H₂ in the gas were on average 0.33 eV too low (21%), and its energies to free an H atom 0.48 eV too high (18%). Some of the measured barriers count from H₂ dissolved in the oxide, which could move that first error by 0.1 eV (6%) either way. Those are all in Si, SiGe, SiC or SiO₂, and no other material's, passivant's or step's energy was checked. On Al₂O₃ on cation-terminated In₀.₅Ga₀.₅As(001): The disorder of so small a cell leaves a built-in field of about 0.5 V/nm in the film, in HSE06, which shifts its levels with depth."], "members": [{"member": "a dangling bond on Ga, backed by two As and one O, at H114, 0.5 Å into the In₀.₅Ga₀.₅As from interface 1, the upper cation-terminated (001) face of In₀.₅Ga₀.₅As under Al₂O₃", "HSE06": 0.36, "HISS": 0.43, "r²SCAN": 0.25, "RPBE": 0.26}, {"member": "a dangling bond on Ga, backed by two As and one O, at H122, 0.5 Å into the In₀.₅Ga₀.₅As from interface 2, the lower cation-terminated (001) face of In₀.₅Ga₀.₅As under Al₂O₃", "note": "In r²SCAN another route's end, with the products placed otherwise, lies 0.95 eV under this one's, so the barrier from there is that much higher.", "HSE06": 0.34, "HISS": 0.41, "r²SCAN": 0.24, "RPBE": 0.26}], "agreement": {"margin": 0.05, "all methods": {"on_each_member's_sign": {"agree": 2, "disagree": 0}, "on_each_pair's_order": {"agree": 0, "disagree": 0, "too_close_to_tell": 1}}, "HISS against HSE06": {"on_each_member's_sign": {"agree": 2, "disagree": 0}, "on_each_pair's_order": {"agree": 0, "disagree": 0, "too_close_to_tell": 1}, "mean_difference": 0.07, "mean_absolute_difference_as_percent_of_the_mean_size": 20.0, "mean_absolute_difference_in_changes_between_members_as_percent_of_their_mean_size": null}, "r²SCAN against HSE06": {"on_each_member's_sign": {"agree": 2, "disagree": 0}, "on_each_pair's_order": {"agree": 0, "disagree": 0, "too_close_to_tell": 1}, "mean_difference": -0.105, "mean_absolute_difference_as_percent_of_the_mean_size": 30.0, "mean_absolute_difference_in_changes_between_members_as_percent_of_their_mean_size": null}, "RPBE against HSE06": {"on_each_member's_sign": {"agree": 2, "disagree": 0}, "on_each_pair's_order": {"agree": 0, "disagree": 0, "too_close_to_tell": 1}, "mean_difference": -0.09, "mean_absolute_difference_as_percent_of_the_mean_size": 25.7, "mean_absolute_difference_in_changes_between_members_as_percent_of_their_mean_size": null}}}, {"quantity": "the reaction energy, in eV", "methods_and_checks": ["Plane-wave PAW DFT, with waves that fade out about a cutoff of 510 eV and end at 561, the one k-point (¼, ¼, ¼) and 0.01 eV of Gaussian smearing. A learned potential proposed each route, and r²SCAN and HSE06 each relaxed its ends and its elastic band, unless a member's note says otherwise. The other hybrids are single points on HSE06's path, and the other functionals on r²SCAN's. Each member has its own lowest route, so the partner atoms can differ, as well as what the series changes. A route has a start and an end. Each is this route's own local minimum, with the reactants or the products side by side, and their lowest form can lie well under it. Against 10 measured activation energies of H₂'s reaction with dangling bonds and of the H's loss, with zero-point terms, HSE06 was 0.35 eV off on average (16% of their size). That missed our marks, but beat predicting no change between like cases. The others' mean misses were: HISS 0.36 eV (17%), r²SCAN 0.39 eV (18%). At the Si and Ge of a channel, its barriers counted from H₂ in the gas were on average 0.33 eV too low (21%), and its energies to free an H atom 0.48 eV too high (18%). Some of the measured barriers count from H₂ dissolved in the oxide, which could move that first error by 0.1 eV (6%) either way. Those are all in Si, SiGe, SiC or SiO₂, and no other material's, passivant's or step's energy was checked. On Al₂O₃ on cation-terminated In₀.₅Ga₀.₅As(001): The disorder of so small a cell leaves a built-in field of about 0.5 V/nm in the film, in HSE06, which shifts its levels with depth."], "members": [{"member": "a dangling bond on Ga, backed by two As and one O, at H114, 0.5 Å into the In₀.₅Ga₀.₅As from interface 1, the upper cation-terminated (001) face of In₀.₅Ga₀.₅As under Al₂O₃", "HSE06": 0.87, "HISS": 0.95, "r²SCAN": 0.98, "RPBE": 0.88}, {"member": "a dangling bond on Ga, backed by two As and one O, at H122, 0.5 Å into the In₀.₅Ga₀.₅As from interface 2, the lower cation-terminated (001) face of In₀.₅Ga₀.₅As under Al₂O₃", "note": "In r²SCAN another route's end, with the products placed otherwise, lies 0.95 eV under this one's, so the barrier from there is that much higher.", "HSE06": 0.85, "HISS": 1.03, "r²SCAN": 0.89, "RPBE": 0.62}], "agreement": {"margin": 0.05, "all methods": {"on_each_member's_sign": {"agree": 2, "disagree": 0}, "on_each_pair's_order": {"agree": 0, "disagree": 1}}, "HISS against HSE06": {"on_each_member's_sign": {"agree": 2, "disagree": 0}, "on_each_pair's_order": {"agree": 0, "disagree": 0, "too_close_to_tell": 1}, "mean_difference": 0.13, "mean_absolute_difference_as_percent_of_the_mean_size": 15.1, "mean_absolute_difference_in_changes_between_members_as_percent_of_their_mean_size": null}, "r²SCAN against HSE06": {"on_each_member's_sign": {"agree": 2, "disagree": 0}, "on_each_pair's_order": {"agree": 0, "disagree": 0, "too_close_to_tell": 1}, "mean_difference": 0.075, "mean_absolute_difference_as_percent_of_the_mean_size": 8.7, "mean_absolute_difference_in_changes_between_members_as_percent_of_their_mean_size": null}, "RPBE against HSE06": {"on_each_member's_sign": {"agree": 2, "disagree": 0}, "on_each_pair's_order": {"agree": 0, "disagree": 0, "too_close_to_tell": 1}, "mean_difference": -0.11, "mean_absolute_difference_as_percent_of_the_mean_size": 14.0, "mean_absolute_difference_in_changes_between_members_as_percent_of_their_mean_size": null}}}, {"quantity": "the top's height over the separated reactants, with the site neutral, any molecule in the gas and any carrier at the band edge of In₀.₅Ga₀.₅As, in eV", "methods_and_checks": ["Plane-wave PAW DFT, with waves that fade out about a cutoff of 510 eV and end at 561, the one k-point (¼, ¼, ¼) and 0.01 eV of Gaussian smearing. A learned potential proposed each route, and r²SCAN and HSE06 each relaxed its ends and its elastic band, unless a member's note says otherwise. The other hybrids are single points on HSE06's path, and the other functionals on r²SCAN's. Each member has its own lowest route, so the partner atoms can differ, as well as what the series changes. A route has a start and an end. Each is this route's own local minimum, with the reactants or the products side by side, and their lowest form can lie well under it. Against 10 measured activation energies of H₂'s reaction with dangling bonds and of the H's loss, with zero-point terms, HSE06 was 0.35 eV off on average (16% of their size). That missed our marks, but beat predicting no change between like cases. The others' mean misses were: HISS 0.36 eV (17%), r²SCAN 0.39 eV (18%). At the Si and Ge of a channel, its barriers counted from H₂ in the gas were on average 0.33 eV too low (21%), and its energies to free an H atom 0.48 eV too high (18%). Some of the measured barriers count from H₂ dissolved in the oxide, which could move that first error by 0.1 eV (6%) either way. Those are all in Si, SiGe, SiC or SiO₂, and no other material's, passivant's or step's energy was checked. On Al₂O₃ on cation-terminated In₀.₅Ga₀.₅As(001): The disorder of so small a cell leaves a built-in field of about 0.5 V/nm in the film, in HSE06, which shifts its levels with depth."], "members": [{"member": "a dangling bond on Ga, backed by two As and one O, at H114, 0.5 Å into the In₀.₅Ga₀.₅As from interface 1, the upper cation-terminated (001) face of In₀.₅Ga₀.₅As under Al₂O₃", "HSE06": 1.24, "HISS": 1.39, "r²SCAN": 1.22, "RPBE": 1.14}, {"member": "a dangling bond on Ga, backed by two As and one O, at H122, 0.5 Å into the In₀.₅Ga₀.₅As from interface 2, the lower cation-terminated (001) face of In₀.₅Ga₀.₅As under Al₂O₃", "note": "In r²SCAN another route's end, with the products placed otherwise, lies 0.95 eV under this one's, so the barrier from there is that much higher.", "HSE06": 1.19, "HISS": 1.44, "r²SCAN": 1.13, "RPBE": 0.88}], "agreement": {"margin": 0.05, "all methods": {"on_each_member's_sign": {"agree": 2, "disagree": 0}, "on_each_pair's_order": {"agree": 0, "disagree": 0, "too_close_to_tell": 1}}, "HISS against HSE06": {"on_each_member's_sign": {"agree": 2, "disagree": 0}, "on_each_pair's_order": {"agree": 0, "disagree": 0, "too_close_to_tell": 1}, "mean_difference": 0.2, "mean_absolute_difference_as_percent_of_the_mean_size": 16.5, "mean_absolute_difference_in_changes_between_members_as_percent_of_their_mean_size": 200.0}, "r²SCAN against HSE06": {"on_each_member's_sign": {"agree": 2, "disagree": 0}, "on_each_pair's_order": {"agree": 0, "disagree": 0, "too_close_to_tell": 1}, "mean_difference": -0.04, "mean_absolute_difference_as_percent_of_the_mean_size": 3.3, "mean_absolute_difference_in_changes_between_members_as_percent_of_their_mean_size": 80.0}, "RPBE against HSE06": {"on_each_member's_sign": {"agree": 2, "disagree": 0}, "on_each_pair's_order": {"agree": 0, "disagree": 0, "too_close_to_tell": 1}, "mean_difference": -0.205, "mean_absolute_difference_as_percent_of_the_mean_size": 16.9, "mean_absolute_difference_in_changes_between_members_as_percent_of_their_mean_size": 420.0}}}]}